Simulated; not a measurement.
{"material": "amorphous Ge₂₆In₁₉Se₅₅", "family": "selector and phase-change alloys", "design": {"base": "Se", "second": "Ge", "second_percent": 26, "third": "In", "third_percent": 19, "fourth": null, "fourth_percent": 0}, "nominal_atomic_percent": {"Ge": 26.0, "In": 19.0, "Se": 55.0}, "method": "A learned potential (a NEP) cooled 6 melts of about 100 atoms (starting temperature 1200 K) at 0.7 K/ps, under 0.3 GPa, and another, PET-MAD, annealed them. r²SCAN+rVV10 then relaxed each glass's atoms and volume at 0 K. The melts were cooled under a load, which was chosen to bring six trial glasses near their measured densities. So fast a quench leaves more disorder than a real glass has, and the composition may really crystallise or unmix. VASP then calculated the cells in r²SCAN+rVV10 at one k-point, without spin. A cell counts as relaxed if no force is over 0.15 eV/Å. A learned potential proposes how the ions follow a strain or a field, and directions in which it slides are pinned. That can leave one cell's modulus a fifth too high. The moduli are Voigt's averages, an upper bound. Neighbours are counted within 0.4 Å of the sum of their covalent radii but not across four-membered rings, and their means are over the atoms. The mean bond length averages each kind of bond's median. The formation energy is from the elements' crystals and molecules, whose runs had their own cutoff and k-meshes, with no correction. The electrons' responses are plain r²SCAN's. The spectrum is of independent electrons on a finer mesh, with the empty bands raised by HSE06's shift. Tauc's line is fitted where α is 100,000 to 400,000 per cm. The index is at 1550 nm, from that spectrum alone. The index leaves out the defects' absorption, below the Tauc gap or under 0.25 eV in r²SCAN. A nearly gapless cell's index can be a fifth from the others'.", "check_against_measurements": {"summary": "Against measurements on chalcogenide films and glasses, this method's mean error, and its root-mean-square error in a change, were: density 3% low and 4% (32 cases, and 1 with no value); Young's modulus 14% low and 20% (32 cases); index 7% high and 11% (18 cases); dielectric constant κ 4% high and 24% (8 cases, and 2 with no value); Tauc gap 22% low and 29% (27 cases). Over amorphous materials of all sorts, they were 1% high and 2% for 50 bond lengths, and 1% high and 13% for 53 coordination numbers. Between like materials the Tauc gap did no better than predicting no change. There were too few cases to judge dielectric constant κ. No formation energy or thermal conductivity was compared.", "properties": {"density": {"bar": "met", "least_change_taken_as_resolved": "10%"}, "Young's modulus": {"bar": "missed, with an error in a change of 20%, against a bar of 13% and 44% for predicting no change", "least_change_taken_as_resolved": "22%"}, "refractive index": {"bar": "missed, with an error in a change of 11%, against a bar of 3.5% and 22% for predicting no change", "least_change_taken_as_resolved": "13%"}, "mean bond length": {"bar": "missed, with an error in a change of 2.7% among films, against a bar of 2% and 22% for predicting no change", "least_change_taken_as_resolved": "4%"}, "mean coordination number": {"bar": "missed, with an error in a change of 13% (15% among films), against a bar of 10% and 69% for predicting no change", "least_change_taken_as_resolved": "17%"}}, "failed": {"Tauc gap, between like materials": "an error in a change of 29%, against a bar of 9% and 24% for predicting no change"}}, "remarks": ["Tauc's line is fitted to the cells' mean r²SCAN spectrum of independent electrons, raised by that much, where α is 100,000 to 400,000 cm⁻¹."], "density_g_per_cm3": {"mean": 5.125, "standard_error": 0.043, "cells": 6}, "youngs_modulus_gpa": {"mean": 31.006, "standard_error": 1.589, "cells": 6}, "refractive_index": {"mean": 3.252, "standard_error": 0.147, "cells": 4}, "static_dielectric_constant": {"mean": 22.026, "standard_error": 3.697, "cells": 4}, "tauc_gap_ev": {"mean": 0.985, "standard_error": 0.166, "cells": 4}, "mean_coordination": {"mean": 3.28, "standard_error": 0.04, "cells": 6}, "mean_bond_length_angstrom": {"mean": 2.605, "standard_error": 0.01, "cells": 6}, "formation_energy_ev_per_atom": {"mean": -0.336, "standard_error": 0.003, "cells": 6}, "reuss_lower_bound_on_youngs_modulus_gpa": 29.279, "neighbours": {"Ge": {"Ge": {"number": 0.641, "median_distance_angstrom": 2.559}, "In": {"number": 0.115, "median_distance_angstrom": 2.709}, "Se": {"number": 2.724, "median_distance_angstrom": 2.502}}, "In": {"Ge": {"number": 0.158, "median_distance_angstrom": 2.709}, "Se": {"number": 4.307, "median_distance_angstrom": 2.694}}, "Se": {"Ge": {"number": 1.288, "median_distance_angstrom": 2.502}, "In": {"number": 1.488, "median_distance_angstrom": 2.694}}}, "spectrum": {"note": "Near and below the gap it includes the defect states that so fast a quench leaves.", "photon_energy_ev": [0.5, 1.0, 1.5, 2.0, 2.5, 3.0, 3.5, 4.0], "epsilon_2": [0.13, 1.536, 3.077, 4.447, 6.466, 7.801, 9.27, 10.571]}, "notes_on_the_results": {"remarks": ["HSE06's highest filled and lowest empty levels at Γ, which may be a defect's, lie 1.36, 0.75, 1.33, 0.93 eV apart in the cells. It puts the six levels on each side of the gap 0.38 eV further apart, on average, than r²SCAN does.", "The cells' own indices are 2.968, 3.640, 3.149, 3.212, and those cells' mean density is 5.119 g/cm³."]}, "run_times": ["melt and quench on a learned NEP in LAMMPS, and an anneal on PET-MAD-S 1.6, 6 runs (96 to 104 atoms): 1,076 to 1,614 s each on 4 vCPUs (AMD EPYC).", "r²SCAN+rVV10 relaxation in VASP, 6 runs (96 to 104 atoms): 539 to 1,542 s each on 16 vCPUs (AMD EPYC).", "r²SCAN response to a field in VASP, 4 runs (96 to 104 atoms): 1,726 to 3,293 s each on 16 vCPUs (AMD EPYC, Intel Xeon).", "r²SCAN+rVV10 force constants in VASP, 4 runs (96 to 104 atoms): 478 to 898 s each on 16 vCPUs (AMD EPYC, Intel Xeon).", "r²SCAN+rVV10 elastic constants in VASP, 6 runs (96 to 104 atoms): 690 to 1,358 s each on 16 vCPUs (AMD EPYC, Intel Xeon).", "HSE06 levels in VASP, 4 runs (96 to 104 atoms): 126 to 795 s each on 16 vCPUs (AMD EPYC, Intel Xeon).", "r²SCAN optical spectrum in VASP, 4 runs (96 to 104 atoms): 438 to 585 s each on 16 vCPUs (AMD EPYC, Intel Xeon)."]}